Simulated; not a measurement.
{"title": "Selective deposition: a molecule's loss from a full layer of SiMe₂(tBu)(NMe₂) [(tert-butyl)(dimethylamino)dimethylsilane] on bare Mo(110), by heat", "notation": "A star marks what is bound to the surface. Where an atom or a bond is called the face's, it may be the layer's.", "scope": "Only a few sorts of loss were searched, and “the by-product” is whatever leaves the layer. The molecule's going back as it came isn't among them. What a scission leaves on the metal wasn't followed further.", "series": [{"series": "Selective deposition: a molecule's loss from a layer of SiMe₂(tBu)(NMe₂) [(tert-butyl)(dimethylamino)dimethylsilane] on each surface, by heat", "what_changes": "the surface"}, {"series": "Selective deposition: a molecule's loss from a layer of each inhibitor on bare Mo(110), by heat", "what_changes": "the inhibitor"}], "method": {"slab": "The slab was cut from the bulk crystal, with 4 atomic layers. The lowest 2 are held at the bulk's places. Its pattern was then repeated in a wider cell. It carries a layer of SiC₈H₂₀N from SiMe₂(tBu)(NMe₂), held by C–Mo and N–Mo bonds (SiMe₂(tBu)(NMe₂) → SiC₈H₂₀N* + ½ H₂), with 3 in the cell, or 2.0 per nm². Learned potentials proposed that packing, and it's full by our own criterion. For each sort of loss up to three molecules were tried, from the half that the potential finds better held (or the nearest pairs, for a disulfide), and the easiest is given. A weaker one may go sooner, and the last ones later. For this record DFT relaxed all but the 44 held atoms of the slab's 178 (Mo₈₈Si₃C₂₄H₆₀N₃), in a periodic cell of 12.96 by 13.34 Å at 117° (1.54 nm²) that is 30 Å high.", "dft": "Plane-wave PAW DFT, with a cutoff of 510 eV (around which the plane waves fade out), a 2×2 mesh of k-points shifted from Γ by 0.5 and 0.5 of a step, Gaussian smearing of 0.2 eV and a dipole correction. Structures were converged on r²SCAN+rVV10's own forces, to 0.03 eV/Å unless a doubt says otherwise, by our optimiser, in which a learned potential only chooses the next point. Each energy is then a single point with a search for lower electronic states, magnetic ones included. The values in optB88-vdW, rev-vdW-DF2 and RPBE are such single points on r²SCAN+rVV10's structures, and not those methods' own minima or saddles. RPBE has no dispersion term, so can put a state that dispersion binds, as it does a large adsorbed molecule, far too high.", "search_for_reactions": "The sorts of reaction were chosen by rule, from the molecule's groups and the face's sites. Each was searched with the potential PET-MAD (PET-MAD-S 1.6, learned from r²SCAN without spin), with D3(BJ) added, from many conformers at a few sites of each kind, by climbing from half-made bonds and by driving them. DFT followed the likeliest paths of the likeliest sorts, going by their tops and by how firmly their products are held. A product is its own path's, and a lower one may lie at another site. A saddle has a negative curvature in DFT, and was followed down on both sides. No barrier was searched for between the layer and a path's own start. A lower path, or another reaction altogether, may exist.", "warnings": "The optimiser's points go through the program's interface for dynamics, which can warn of a trajectory's energy whenever the search jumps to an unrelated structure. A real change of electronic state at a given structure shows against its single point, and is then listed as a doubt.", "states": "All of these are r²SCAN+rVV10's, unless a key names another method. An atom's number is its place in the cell, and a bonded neighbour is any atom within about 1.3 times the sum of the covalent radii, which at a saddle can be a mere contact. Energies count from the surface before the step, with any arriving gas far away. An imaginary wavenumber is from DFT's curvature along a direction that the optimiser's model gave, so its size is a lower limit. The dipole is the whole cell's, and is positive where its positive end is on top. Lists of vibrations hold the other atoms still, and so can give a smaller imaginary one. Positions are those of the molecule and the atoms that hold it, with the vacuum along +z."}, "known_errors": ["This method's transition states missed our check against measurements: r²SCAN+rVV10 put 18 of 19, mostly of small molecules on silicon and metals, lower against the gas than experiments do, and was off by 0.38 eV on average (76% of their mean size, or 3.7 decades in a rate at 250 °C), and rev-vdW-DF2 by 0.30 eV (59%). A second check judged r²SCAN+rVV10's mean errors by pass marks that we fixed beforehand. Its measurements are mostly of small molecules, and its desorptions mostly of weakly bound ones, near 200 K. The 55 free-energy barriers to desorption from metals were 22% off, mostly too high, which passes, but is no better than guessing one value for all (rev-vdW-DF2 was 30% off, mostly too low, and misses). Without Au and Ag r²SCAN+rVV10's error is 32%, which would miss. The 31 on bare oxides and graphite were 18% off, which passes (rev-vdW-DF2 was 29% off, and misses). The 20 prefactors of desorption were 1.5 decades off, mostly too high, which only just passes, but is no better than guessing one value for all. The 16 free-energy barriers to a first reaction on metals were 26% off, mostly too low, which misses (rev-vdW-DF2 was 26% off, mostly too low, and misses). The 14 free-energy barriers to a layer's decomposition on metals were 51% off, mostly too high, which misses, and is no better than guessing one value for all (rev-vdW-DF2 was 50% off, and misses). The worst was four times too high, in a perfect layer that left its fragments no free site, and 3 more layers gave no value. The 10 chances that a precursor reacts at a collision were 4.2 decades off, too high in 8, which misses, and is no better than guessing one value for all (rev-vdW-DF2 was 4.0 decades off, too high in 8, and misses). About half of those references are our estimates from the dose that saturates a face, whereas the calculation is for its best site. The 12 chances that H₂ or CH₄ reacts at a collision with a metal were 1.6 decades off, too high in 12, which passes (rev-vdW-DF2 was 1.0 decades off, too high in 10, and passes). The 43 full layers' densities were 27% off, which misses. On metals the outcome was right for 42 of 43 molecules that react on heating, and 18 of 27 that leave whole, which misses. Another 5 of its slowest cases hadn't ended. No rate was checked for a precursor of Mo, Ru or Hf, on a native oxide, or for any precursor on a layer.", "Outside the rates, energies are electronic ones, extrapolated to no smearing, with no zero-point, thermal or entropy terms and no spin–orbit coupling. They hold for this slab and coverage, and the slab's size wasn't varied for this case.", "The layer is one small, perfect patch, and its neighbours' rearranging adds noise to every energy. A molecule beside a gap, a step or an earlier loss may go much sooner. One that has made further bonds to the face or to its neighbours, which this layer leaves out, may go much later.", "These are calculated steps on ideal slabs, and no forecast of whether or where a film grows, even where the methods agree. A rule that we built on such steps called 22 of 50 published cases of selective deposition rightly (44%), where always saying “no selectivity” gets 25."], "doubts": ["Only the scission of one of each molecule's Si–C bonds was searched. Its other bonds may part far sooner.", "Some of these results are doubtful; see the notes after them."], "reactions": [{"sort": "Si–C scission", "equation": "C₈H₂₀NSi* → CH₂* + C₇H₁₈NSi*", "reacting_bonds": {"where_the_path's_search_began": "with the Si brought to a Mo atom bonded to one C and ten Mo, for the first molecule that was tried", "bonds_to_break": ["Si119–C124"], "pairs_that_the_search_drew_together": ["Si119–Mo88"], "bonds_free_to_break_or_stay": ["N141–Mo84"]}, "outcome": "One saddle was found on the path.", "values": [{"quantity": "energy of the highest saddle, from the surface before it", "eV": {"r²SCAN+rVV10": 0.39, "optB88-vdW": 0.45, "rev-vdW-DF2": 0.36, "RPBE": 0.59}, "agreement": "The slab's 3 methods with dispersion agree on the sign, and span 0.09 eV, or 23% of r²SCAN+rVV10's value. RPBE, without dispersion, has the same sign as r²SCAN+rVV10."}, {"quantity": "reaction energy with all the products on the surface, from the surface before it", "eV": {"r²SCAN+rVV10": -0.14, "optB88-vdW": 0.03, "rev-vdW-DF2": -0.09, "RPBE": 0.33}, "agreement": "The slab's 3 methods with dispersion lie on both sides of zero, and span 0.17 eV, or 121% of r²SCAN+rVV10's value. RPBE, without dispersion, has the opposite sign to r²SCAN+rVV10."}], "states": [{"state": "the path's start", "is": "a minimum", "energy_eV": 0.0, "lengths_Å": {"Si119–C124": 1.88, "Si119–Mo88": 3.82, "N141–Mo84": 2.52}}, {"state": "the saddle", "is": "a saddle", "energy_eV": 0.39, "lengths_Å": {"Si119–C124": 2.2, "Si119–Mo88": 3.77, "N141–Mo84": 2.36}, "imaginary_wavenumber_per_cm": 117, "bonded_neighbours_Å": {"Mo84": "N141 2.36, 10 Mo at 2.70 to 3.19", "Mo88": "C124 2.23, 10 Mo at 2.59 to 3.17", "Si119": "N141 1.85, C120 1.91, C128 1.99, C124 2.20, Mo79 2.68", "C124": "H126 1.11, H125 1.12, Si119 2.20, Mo79 2.22, Mo88 2.23, Mo85 2.39", "N141": "C140 1.47, C142 1.48, Si119 1.85, Mo84 2.36"}, "bader_charges_e": {"Mo84": 0.21, "Mo88": 0.18, "Si119": 2.31, "C124": -0.96, "N141": -1.44}, "work_function_eV": 2.88, "dipole_e_Å": 1.68}, {"state": "the path's end", "is": "a minimum", "energy_eV": -0.14, "lengths_Å": {"Si119–C124": 3.14, "Si119–Mo88": 4.12, "N141–Mo84": 2.3}, "bonded_neighbours_Å": {"Mo84": "N141 2.30, 10 Mo at 2.70 to 3.19", "Mo88": "H125 1.99, C124 2.25, 10 Mo at 2.63 to 3.19", "Si119": "N141 1.88, C120 1.90, C128 2.00, Mo79 2.60, Mo83 3.02", "C124": "H126 1.09, H125 1.15, Mo85 2.14, Mo79 2.24, Mo88 2.25", "N141": "C142 1.46, C140 1.47, Si119 1.88, Mo84 2.30"}, "bader_charges_e": {"Mo84": 0.23, "Mo88": 0.2, "Si119": 1.8, "C124": -0.82, "N141": -1.42}, "work_function_eV": 2.89, "dipole_e_Å": 1.67, "other_bonds_since_the_reactants": "Mo83–Si119, Mo83–C120 and Mo83–H123 formed"}], "vibrations_at_its_top": {"method": "r²SCAN+rVV10, harmonic, with imaginary wavenumbers written as negative", "moving_atoms": "C2H5MoSi", "zero_point_energy_less_the_reactants_eV": -0.05, "wavenumbers_per_cm": [3076, 3022, 2912, 2888, 2765, 1422, 1403, 1308, 1243, 814, 768, 758, 725, 652, 520, 511, 414, 394, 333, 317, 278, 248, 228, 184, 163, 152, -104]}, "positions_Å": {"the saddle": "Mo79 11.06 4.85 12.69; Mo84 8.42 4.28 12.74; Mo85 13.29 2.79 12.60; Mo88 10.68 2.07 12.57; Si119 10.23 4.70 15.23; C120 9.97 6.54 15.66; C124 11.58 3.30 14.19; H125 11.00 2.49 14.69; H126 12.53 3.33 14.75; C128 11.01 4.14 16.97; C140 8.33 2.61 15.51; N141 8.52 4.01 15.09; C142 7.47 4.80 15.77", "the path's end": "Mo79 11.01 4.84 12.77; Mo83 8.76 6.99 12.64; Mo84 8.37 4.28 12.71; Mo85 13.32 2.75 12.57; Mo88 10.67 2.06 12.61; Si119 9.69 5.30 14.97; C120 8.91 7.00 15.31; C124 11.89 3.25 14.07; H125 11.19 2.44 14.50; H126 12.40 3.56 14.98; C128 10.60 5.11 16.73; C140 8.36 2.82 15.53; N141 8.18 4.18 15.00; C142 6.91 4.67 15.52"}}], "rates": {"about": "Rates are by transition-state theory, from each named method's energies on r²SCAN+rVV10's structures, with a value for each temperature. The spread is the range of the methods' logarithms. rev-vdW-DF2 and optB88-vdW are close kin, so their agreement shows little. Gases are ideal, with their translation, rigid rotation, symmetry number and spin. Calculated vibrations are r²SCAN+rVV10's harmonic ones, of the whole molecule and of the surface's light atoms that it engages. A small imaginary one counts as real, and any under 50 cm⁻¹ is raised to that. Estimated vibrations come from a rule of ours, which turns a gas's rigid motions into soft vibrations and is fitted to calculated ones, so their prefactors are only typical ones. On 919 calculated states, most of them outside that fit, it misses the free energy's thermal part by 12% on average (about 13-fold in a rate at 280 °C), and by far more with bulky ligands, so it's shifted to match a like calculated state where there is one. “At once” marks a constant over kT/h, about 10¹³ s⁻¹, where this theory fails and no spread is given. A reaction's rate is how fast an unreacted site is converted for good, if that were its only reaction. A product can fall back until its by-product leaves, or until a further step uses it up, which is assumed to take a second. Only the time that a site spends unreacted is counted, so a rate can exceed that step's. Tunnelling, other conformers and a weakly bound molecule's free gliding are left out, so the spread isn't the whole error. These are single steps on an ideal face, and not rates of growth.", "celsius": [150, 250, 350, 450], "reactions": [{"equation": "C₈H₂₀NSi* → CH₂* + C₇H₁₈NSi*", "note": "By r²SCAN+rVV10 at 150 °C its product mostly falls back, so its rate rests on the assumed further step, and would be higher if that is quicker, as when its parts move apart on the metal or one of them desorbs.", "vibrations": "calculated and estimated", "over_its_transition_state": {"log10_prefactor_per_second_at_250_C": 13.1, "arrhenius_activation_energy_eV_at_250_C": {"r²SCAN+rVV10": 0.37, "rev-vdW-DF2": 0.35, "optB88-vdW": 0.43}, "log10_rate_constant_per_second": {"r²SCAN+rVV10": [8.7, 9.5, 10.1, 10.5], "rev-vdW-DF2": [9.0, 9.7, 10.3, 10.7], "optB88-vdW": [8.0, 8.9, 9.6, 10.1], "spread": [1.0, 0.8, 0.7, 0.6]}}, "log10_reverse_rate_constant_per_second": {"r²SCAN+rVV10": [6.7, 8.0, 8.9, 9.5], "rev-vdW-DF2": [7.5, 8.6, 9.4, 10.0], "optB88-vdW": [8.0, 9.0, 9.7, 10.3], "spread": [1.3, 1.0, 0.8, 0.8]}, "log10_rate_of_first_reaching_its_product_per_site_per_second": {"r²SCAN+rVV10": [8.7, 9.5, 10.1, 10.5], "rev-vdW-DF2": [9.0, 9.7, 10.3, 10.7], "optB88-vdW": [8.0, 8.9, 9.6, 10.1], "spread": [1.0, 0.8, 0.7, 0.6]}, "log10_rate_per_site_per_second": {"r²SCAN+rVV10": [2.0, 1.5, 1.2, 1.0], "rev-vdW-DF2": [1.5, 1.1, 0.9, 0.7], "optB88-vdW": [0.0, -0.1, -0.1, -0.2], "spread": [2.0, 1.6, 1.3, 1.2]}}]}, "notes_on_the_results": {"doubts": ["In C₈H₂₀NSi* → CH₂* + C₇H₁₈NSi* nothing was followed to the gas. Its products lie where the path ended, which may be far above their lowest places. So the molecule may decompose nearly as fast as it crosses that top."]}, "run_times": ["r²SCAN+rVV10 relaxation, with the learned potential PET-MAD choosing the steps (178 atoms): 168 s on 16 vCPUs (AMD EPYC).", "r²SCAN+rVV10 single point, with a search for lower electronic states, 4 runs (178 atoms): 1,223 to 1,478 s each on 16 vCPUs (AMD EPYC).", "search for the step's paths with the learned potential PET-MAD and D3(BJ) (178 atoms): 2,212 s on 32 vCPUs (Intel Xeon).", "r²SCAN+rVV10 search for saddles and their ends in the DFT code, with the learned potential PET-MAD choosing the steps (178 atoms): 1,951 s on 16 vCPUs (AMD EPYC).", "rev-vdW-DF2 single point, with a search for lower electronic states (178 atoms): 823 s on 16 vCPUs (AMD EPYC).", "optB88-vdW single point, with a search for lower electronic states (178 atoms): 749 s on 16 vCPUs (Intel Xeon).", "RPBE single point, with a search for lower electronic states (178 atoms): 1,137 s on 16 vCPUs (AMD EPYC).", "rev-vdW-DF2 single points on 2 structures in the DFT code, with a search for lower electronic states (178 atoms): 1,329 s on 16 vCPUs (AMD EPYC).", "optB88-vdW single points on 2 structures in the DFT code, with a search for lower electronic states (178 atoms): 1,856 s on 16 vCPUs (AMD EPYC).", "RPBE single points on 2 structures in the DFT code, with a search for lower electronic states (178 atoms): 1,019 s on 16 vCPUs (AMD EPYC).", "r²SCAN+rVV10 force constants by finite differences in the DFT code, 4 runs (178 atoms): 327 to 4,123 s each on 16 vCPUs (AMD EPYC, Intel Xeon)."]}